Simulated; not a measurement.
{"material": "amorphous Ge₄₄Zr₃₁Nb₁₈Si₇ oxide", "family": "optical oxide films and glasses", "design": {"base": "Ge", "second": "Nb", "second_percent": 18, "third": "Si", "third_percent": 7, "fourth": "Zr", "fourth_percent": 31}, "nominal_atomic_percent": {"Ge": 14.24, "Nb": 5.83, "O": 67.64, "Si": 2.27, "Zr": 10.03}, "method": "The learned potential PET-MAD-S 1.6 cooled 6 melts of about 100 atoms (starting temperature 3500 to 4200 K) at 76 to 92 K/ps, with its pressure corrected to DFT's, to 45% of their starting temperature, and then to 300 K in a few ps. r²SCAN+rVV10 then relaxed each glass's atoms and volume at 0 K. Springs kept the hot anions from pairing. So fast a quench leaves more disorder than a real glass has, and the composition may really crystallise or unmix. VASP then calculated the cells in r²SCAN+rVV10 at one k-point, without spin. A learned potential proposes how the ions follow a strain or a field, and directions in which it slides are pinned. That can leave one cell's modulus a fifth too high. The moduli are Voigt's averages, an upper bound. Neighbours are counted within 1.32 times the cation's usual distance to its three nearest anions, and their means are over the cations. The mean bond length averages each kind of bond's median. The formation energy is from the elements' crystals and molecules, with no correction. The electrons' responses are plain r²SCAN's. The spectrum is of independent electrons on a finer mesh, with the empty bands raised by HSE06's shift. Tauc's line is fitted where α is 30,000 to 200,000 per cm, and no gap is given where it ends well below the cells' lowest transitions. The index is at 633 nm, from ε∞ in a finite field, with that spectrum's dispersion.", "check_against_measurements": {"summary": "Against measurements on dense films and bulk glasses of oxides and oxynitrides, this method's mean error, and its root-mean-square error in a change, were: density 1% low and 5% (45 cases); Young's modulus 18% low and 21% (29 cases); index 1% high and 3% (34 cases); dielectric constant κ 3% low and 37% (76 cases); Tauc gap 13% low and 23% (31 cases, and 1 with no value). Over amorphous materials of all sorts, they were 1% high and 2% for 50 bond lengths, and 1% high and 13% for 53 coordination numbers. No formation energy or thermal conductivity was compared.", "properties": {"density": {"bar": "met", "least_change_taken_as_resolved": "12%"}, "Young's modulus": {"bar": "missed, with an error in a change of 21% (23% among films), against a bar of 11% and 64% for predicting no change", "least_change_taken_as_resolved": "26%"}, "refractive index": {"bar": "missed, with an error in a change of 4.1% among films, against a bar of 3.5% and 19% for predicting no change", "least_change_taken_as_resolved": "7%"}, "dielectric constant κ": {"bar": "missed, with an error in a change of 37% (45% among films), against a bar of 15% and 90% for predicting no change", "least_change_taken_as_resolved": "57%"}, "Tauc gap": {"bar": "missed, with an error in a change of 23%, against a bar of 9% and 39% for predicting no change", "least_change_taken_as_resolved": "26%"}, "mean bond length": {"bar": "missed, with an error in a change of 2.7% among films, against a bar of 2% and 22% for predicting no change", "least_change_taken_as_resolved": "4%"}, "mean coordination number": {"bar": "missed, with an error in a change of 13% (15% among films), against a bar of 10% and 69% for predicting no change", "least_change_taken_as_resolved": "17%"}}}, "known_limit": "In the comparison with measurements, five of nine films with much La or Zr had a calculated κ of 1.6 to 1.8 times the measured one, though two of LaLuO₃ had a third too little. So a rise in κ that comes from adding either may not be real.", "density_g_per_cm3": {"mean": 4.385, "standard_error": 0.062, "cells": 6}, "youngs_modulus_gpa": {"mean": 82.241, "standard_error": 4.477, "cells": 6}, "refractive_index": {"mean": 1.918, "standard_error": 0.019, "cells": 4}, "static_dielectric_constant": {"mean": 11.995, "standard_error": 0.568, "cells": 4}, "tauc_gap_ev": {"mean": 4.755, "standard_error": 0.107, "cells": 4}, "mean_coordination": {"mean": 5.098, "standard_error": 0.057, "cells": 6}, "mean_bond_length_angstrom": {"mean": 1.936, "standard_error": 0.007, "cells": 6}, "formation_energy_ev_per_atom": {"mean": -2.595, "standard_error": 0.009, "cells": 6}, "neighbours": {"Ge": {"O": {"number": 4.259, "median_distance_angstrom": 1.768}}, "Nb": {"O": {"number": 5.528, "median_distance_angstrom": 1.938}}, "O": {"Ge": {"number": 0.892, "median_distance_angstrom": 1.768}, "Nb": {"number": 0.49, "median_distance_angstrom": 1.938}, "Si": {"number": 0.128, "median_distance_angstrom": 1.629}, "Zr": {"number": 0.926, "median_distance_angstrom": 2.138}}, "Si": {"O": {"number": 4.0, "median_distance_angstrom": 1.629}}, "Zr": {"O": {"number": 6.267, "median_distance_angstrom": 2.138}}}, "spectrum": {"note": "Near and below the gap it includes the defect states that so fast a quench leaves.", "photon_energy_ev": [3.8, 4.3, 4.8, 5.3, 5.8, 6.3, 6.8, 7.3, 7.8], "epsilon_2": [0.0, 0.004, 0.07, 0.37, 1.401, 2.369, 3.192, 3.766, 3.837]}, "notes_on_the_results": {"remarks": ["HSE06's highest filled and lowest empty levels at Γ, which may be a defect's, lie 4.59, 4.88, 4.43, 4.28 eV apart in the cells. It puts the six levels on each side of the gap 1.16 eV further apart, on average, than r²SCAN does.", "Tauc's line is fitted to the cells' mean r²SCAN spectrum of independent electrons, raised by that much, where α is 30,000 to 200,000 cm⁻¹. α first reaches 10,000 cm⁻¹ at 4.90 eV and 100,000 cm⁻¹ at 5.55 eV.", "The cells' own indices are 1.898, 1.917, 1.884, 1.972, and those cells' mean density is 4.385 g/cm³."]}, "run_times": ["melt and quench on the learned potential PET-MAD-S 1.6 (with VASP's single points, to correct its pressure), 6 runs (99 to 102 atoms): 7,192 to 11,000 s each on 4 vCPUs (AMD EPYC).", "r²SCAN+rVV10 relaxation in VASP, 6 runs (99 to 102 atoms): 450 to 1,460 s each on 16 vCPUs (AMD EPYC, Intel Xeon).", "r²SCAN response to a field in VASP, 4 runs (99 to 102 atoms): 2,281 to 4,487 s each on 16 vCPUs (AMD EPYC).", "r²SCAN+rVV10 force constants in VASP, 4 runs (99 to 102 atoms): 916 to 1,372 s each on 16 vCPUs (AMD EPYC).", "r²SCAN+rVV10 elastic constants in VASP, 6 runs (99 to 102 atoms): 1,687 to 2,680 s each on 16 vCPUs (AMD EPYC, Intel Xeon).", "HSE06 levels in VASP, 4 runs (99 to 102 atoms): 272 to 465 s each on 16 vCPUs (AMD EPYC, Intel Xeon).", "r²SCAN optical spectrum in VASP, 4 runs (99 to 102 atoms): 626 to 1,073 s each on 16 vCPUs (AMD EPYC, Intel Xeon)."]}